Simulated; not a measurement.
{"formula": "Lu5GaS9", "space_group": "P-1", "property": "point defect", "of": {"defect": "Lu on Ga's site"}, "method": {"name": "DD-RSH-CAM supercell at one k-point, with the atoms held where r²SCAN left them after a search in PBEsol, and corrected for its size", "program": "VASP 6.6.1, with our DFT code for the band gap and the permittivities, and pydefect 0.10.1 for the correction"}, "notes": ["Charges from +4 to −2 were calculated, in a supercell of 60 atoms whose images lie 11.4 Å apart. There, at one mean-value k-point, away from Γ, VASP relaxed 27 defect structures with PBEsol, and then, with r²SCAN, the best at each charge that the defect held. A relaxation stops, often at its first step in the second functional, once it is predicted to gain under 4 meV more in the first or 8 meV in the second, and that gain is counted. One that runs out of steps may have up to 50 meV left. The size correction (after Kumagai and Oba) uses a static permittivity of 12.2 to 13.5 by axis.", "The remaining notes are on the crystal's structure and ground state.", "The gap in r²SCAN is typically 20 to 30% too narrow, by our tests."], "values": {"host_band_gap_eV": 3.3, "stable_charges": null, "transition_levels": [{"charges": "+4/+2", "above_valence_band_eV": null, "below_conduction_band_eV": null}, {"charges": "+2/+1", "above_valence_band_eV": null, "below_conduction_band_eV": null}, {"charges": "+1/0", "above_valence_band_eV": null, "below_conduction_band_eV": null}]}, "structure": {"cell": {"a": 7.745, "b": 10.045, "c": 10.147, "alpha": 106.29, "beta": 100.27, "gamma": 101.86}, "sites": [["Lu", "2i", 0.0358, 0.1891, 0.4565], ["Lu", "2i", 0.1375, 0.8537, 0.2227], ["Lu", "2i", 0.2486, 0.4896, 0.0101], ["Lu", "2i", 0.3097, 0.8218, 0.8782], ["Lu", "2i", 0.361, 0.1575, 0.7668], ["Ga", "2i", 0.3772, 0.5978, 0.4747], ["S", "2i", 0.0484, 0.6678, 0.9572], ["S", "2i", 0.0869, 0.9819, 0.8147], ["S", "2i", 0.1396, 0.3217, 0.7359], ["S", "2i", 0.1884, 0.6634, 0.6097], ["S", "2i", 0.2324, 0.0038, 0.4942], ["S", "2i", 0.3258, 0.3508, 0.3996], ["S", "2i", 0.3493, 0.6766, 0.2794], ["S", "2i", 0.418, 0.9923, 0.1545], ["S", "2i", 0.4801, 0.3338, 0.0393]], "relaxed_in": "r²SCAN", "starting_structure": "a measured one from the Crystallography Open Database"}, "ground_state": {"method": "r²SCAN", "program": "our DFT code", "energy_above_hull_meV_per_atom": 0, "magnetic_order": "none"}, "notes_on_the_results": {"notes": ["VASP then ran DD-RSH-CAM on five of the defect's structures and on the perfect cell, with the atoms held. Those are the states that were stable in r²SCAN or might become so, and the hybrid hasn't tested any other charge. The valence-band top is the perfect cell's highest level, moved by r²SCAN's step from its k-point to the true top, and the gap of 3.3 eV is DD-RSH-CAM's by our DFT code. DD-RSH-CAM's share of exact exchange falls from 100% at short range to 18% at long range, which is the inverse of the crystal's electronic permittivity, and is half way between at 0.4 Å.", "As the Fermi level rises through the gap, the defect's charge seems to go from +4 to +2, then +1, then 0. (+4/+2) isn't settled: at a charge of +3, its electron might trap itself in so polar a crystal, and no distortion that would trap it was calculated. Whatever that state's energy, the charges +4 and +2 cross 0.40 eV above the valence-band top and 2.90 eV below the conduction-band bottom. The charge of +2 may not be stable at all, since the state at a charge of +3 may lie lower. (+2/+1) isn't settled, and came out 0.80 eV above the valence-band top and 2.50 eV below the conduction-band bottom. (+1/0) isn't settled, and came out 0.92 eV above the valence-band top and 2.38 eV below the conduction-band bottom. No negative state was found to be stable in the gap.", "Counting from the valence-band top, the study from r²SCAN's energies, in HSE06's gap of 2.8 eV, has (+1/0) at 0.87 eV. That puts (+1/0) 1.89 eV below HSE06's conduction-band bottom. That study's energy at a charge of +1 isn't plain r²SCAN's, whose self-interaction tends to spread a carrier. The trapped hole's energy is taken from its orbital, as calculated in the same structure without that carrier.", "At a charge of 0, it has 4 S at 2.51 to 2.56 Å, where Ga had 4 S at 2.25 to 2.32 Å. At a charge of +1, with one unpaired electron and 82% of the atoms' spin on one S, it has 6 S at 2.55 to 2.88 Å, where Ga had 4 S at 2.25 to 2.32 Å (of which 1 S is now 4.32 Å away), and lies 1.9 Å off the site. At a charge of +2, it has 6 S at 2.55 to 2.82 Å, where Ga had 4 S at 2.25 to 2.32 Å (of which 1 S is now 3.80 Å away), and lies 2.2 Å off the site, and one S atom has moved 3.0 Å off its site, and two S have formed a bond of 2.08 Å. At a charge of +4, it has 7 S at 2.58 to 2.83 Å, where Ga had 4 S at 2.25 to 2.32 Å, and lies 2.3 Å off the site, and one S atom has moved 2.1 Å towards the defect's site, and two S have formed a bond of 2.06 Å.", "With self-interaction taken out, the study in r²SCAN traps a hole 0.87 eV from the valence-band top, at a charge of +1. Methods can differ by half an eV or more on such a carrier, even on one structure.", "At a charge of +2 and +4 it has moved so far that it is really an interstitial beside a vacancy. An electron that might trap itself beside it wasn't sought. This Lu has no valence electron left to give once the defect's charge is 0, so at +2 and +4 the further holes are on the host's atoms. Only the nearest neighbours are listed, so longer bonds may be left out."], "on_the_method": {"known_error": "This sort of defect wasn't checked systematically, but donors' levels deeper than 0.1 eV were 0.4 eV from measured ones on average, and anion vacancies' 0.2 eV."}}, "run_times": {"this_property": ["Our DFT code, r²SCAN DFPT permittivity and Born charges with their ground state (30 atoms, 36 k-points, further k-points of its own for the field's response): 4.8 min on 16 vCPUs (Intel Xeon).", "Our DFT code, RPA@r²SCAN dielectric matrix at one q-point with its ground state (30 atoms, 1 k-point, 2,994 empty bands, 100 eV screening cutoff): 3.0 min on 16 vCPUs (Intel Xeon).", "Our DFT code, DD-RSH-CAM single point (30 atoms, 12 k-points): 4.6 min on 32 vCPUs (Intel Xeon).", "Our DFT code, r²SCAN single point (30 atoms, 12 k-points): 46 s on 4 vCPUs (Intel Xeon).", "Our DFT code, HSE06 single point (30 atoms, 12 k-points): 3.4 min on 32 vCPUs (Intel Xeon).", "Our DFT code, r²SCAN single point with band energies (30 atoms, 36 k-points, bands at 4 k-points): 12 s on 16 vCPUs (AMD EPYC).", "Our DFT code, r²SCAN DFPT Γ-point phonons, permittivity and Born charges with their ground state (30 atoms, 36 k-points, further k-points of its own for the field's response): 5.4 min on 16 vCPUs (AMD EPYC).", "pydefect, finite-size charge corrections, 34 runs: 1 to 5 s each on 4 vCPUs, summing to 86 s.", "Its runs, timed or not, include those on the perfect crystal, and the semilocal search for the defect's structures."]}}